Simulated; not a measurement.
{"series": "Co in place of Si at the grain boundaries of NiSi (MnP type)", "what_changes": "the boundary", "about": "These values are gathered from the members' own records, and the series may have further members that aren't given here. A pair of members is compared in the methods that have both. The methods disagree on it if two put it in opposite orders, each by more than any stated margin, and it's otherwise too close to tell if one is within that margin. Signs are counted likewise. A percentage is null where the mean size is within the margin. Agreement between methods doesn't show that they're right.", "quantities": [{"quantity": "segregation energy, in eV: the guest's lowest form at the boundary less its lowest in the bulk, so negative where it's bound", "methods_and_checks": ["r²SCAN relaxations, from a learned potential's search, with the other methods as single points on those structures, scaled to their own lattices. They're at 0 K, with one guest in a small periodic cell. A guest is kept to its named sort of site, in the bulk too, though it may prefer another. In our tests on 6 cases in conducting compounds, twice the area moved the lowest segregation energy by 0.03 eV on average (3% of the mean size, and at most 0.05 eV), and the change in the work of separation by 0.02 eV on average (2% of the mean size, and at most 0.03 eV). Harder searches on other potentials found a form over 0.05 eV lower, in the bulk or at the boundary, in 1 of 20 random cases, and on the faces in 1 of 20. The wider cells were of NiAl, RuAl and TiN, the searches were in those, ZrN and TaN, and neither had a silicide or an antisite. Too few measurements could be compared to pass or fail our segregation energies in conducting compounds. Against the only one, a loosely measured free energy in NiAl, r²SCAN bound the guest too strongly, by 438% of the measured size."], "members": [{"member": "(011) twin boundary", "RPBE": 0.12}, {"member": "(101) twin boundary", "r²SCAN": -0.07, "PBEsol": -0.27, "RPBE": -0.3}, {"member": "(110) twin boundary", "r²SCAN": -0.83, "PBEsol": -1.12, "RPBE": -0.95}]}, {"quantity": "change in the ideal work of separation, in eV for each guest, when the boundary is parted into two free faces, with the guest in its lowest form on or just under either face", "methods_and_checks": ["r²SCAN relaxations, from a learned potential's search, with the other methods as single points on those structures, scaled to their own lattices. They're at 0 K, with one guest in a small periodic cell. A guest is kept to its named sort of site, in the bulk too, though it may prefer another. In our tests on 6 cases in conducting compounds, twice the area moved the lowest segregation energy by 0.03 eV on average (3% of the mean size, and at most 0.05 eV), and the change in the work of separation by 0.02 eV on average (2% of the mean size, and at most 0.03 eV). Harder searches on other potentials found a form over 0.05 eV lower, in the bulk or at the boundary, in 1 of 20 random cases, and on the faces in 1 of 20. The wider cells were of NiAl, RuAl and TiN, the searches were in those, ZrN and TaN, and neither had a silicide or an antisite. Too few measurements could be compared to pass or fail our changes to cohesion in conducting compounds. r²SCAN had the right sign for 0 of 2 guests that mechanical tests find to strengthen NiAl's boundaries, or for 2 of 2 with the guest left where the cut finds it. No other compound was checked."], "members": [{"member": "(011) twin boundary"}, {"member": "(101) twin boundary", "note": "So its faces are metastable, and the value of a guest that disturbs them is unsure by up to about 1.3 eV.", "r²SCAN": -0.63, "PBEsol": -1.1, "RPBE": -0.78}, {"member": "(110) twin boundary", "note": "A form that counts on the faces moves three or more of the host's atoms by over 0.6 Å in this narrow cell, so its energy may depend on the coverage. So its faces are metastable, and the value of a guest that disturbs them is unsure by up to about 0.3 eV.", "r²SCAN": 0.27, "PBEsol": 0.01, "RPBE": 0.07}]}]}